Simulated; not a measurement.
{"formula": "GaTaF6", "space_group": "Fm-3m", "property": "phonon spectrum", "method": {"name": "harmonic phonons by finite displacements in r²SCAN", "program": "Our DFT code for the forces and phonopy 4.13 for the interpolation, with our own scripts for the force constants and sums", "known_error": "In our tests of r²SCAN, 11 of 136 crystals with a measured structure had an imaginary mode, and in 7 crystals whose lowest mode was at 20i to 73i cm⁻¹, VASP's lay within 9 cm⁻¹ of it."}, "notes": ["The force constants are from frozen waves at 8 distinct wavevectors, on a superlattice that is at least 25 Å across.", "The LO–TO splitting is from Born charges and ε∞ found by perturbation theory in our DFT code with r²SCAN.", "The zone's boundary is listed only where a wave doubles the cell.", "The dispersion's lines are in the reciprocal axes of the conventional cell, and run from Γ up to the wave that doubles the primitive cell. A point with * is interpolated, which is least sure for the lowest branches, and can make a real mode imaginary. At ζ = 0 the longitudinal modes have their shift for that direction.", "A negative frequency is an imaginary one.", "The values leave out spin–orbit coupling.", "The remaining notes are on the crystal's structure and ground state.", "The gap of a halide in r²SCAN is typically 25 to 35% too narrow, by our tests.", "With spin–orbit coupling a gap in r²SCAN is usually too narrow, so it needn't be nearer the real one than the gap without."], "caution": "Some of these results are doubtful; see the notes after them.", "values": {"has_imaginary_modes": true, "most_imaginary_frequency_cm-1": -34, "most_imaginary_at": "X", "highest_frequency_cm-1": 687, "optical_frequencies_at_gamma_cm-1": [-17, -17, -17, 58, 58, 58, 113, 113, 113, 206, 206, 206, 262, 262, 262, 534, 534, 534, 564, 564, 687], "frequencies_at_zone_boundary_cm-1": {"X": [-34, -16, -16, -16, 16, 16, 47, 48, 48, 114, 114, 116, 214, 214, 229, 258, 258, 264, 537, 537, 544, 564, 603, 685], "L": [-24, -24, -7, 33, 33, 51, 65, 65, 99, 112, 116, 116, 209, 209, 224, 259, 259, 262, 550, 550, 552, 552, 637, 683]}, "dispersion_cm-1": {"(ζ, 0, 0)": {"ζ = 0": [-17, -17, -17, 0, 0, 0, 58, 58, 112, 113, 113, 113, 206, 206, 215, 262, 262, 262, 534, 534, 564, 564, 635, 687], "ζ = 1/4*": [-18, -18, -17, 3, 3, 26, 59, 59, 106, 113, 113, 114, 207, 207, 217, 261, 261, 262, 535, 535, 562, 564, 634, 687], "ζ = 1/2": [-20, -20, -17, 6, 6, 36, 55, 55, 87, 114, 114, 115, 210, 210, 222, 260, 260, 263, 536, 536, 556, 564, 624, 686], "ζ = 3/4*": [-17, -17, -16, -8, 13, 13, 50, 50, 63, 114, 114, 116, 213, 213, 227, 258, 258, 264, 536, 536, 549, 564, 608, 685], "ζ = 1": [-34, -16, -16, -16, 16, 16, 47, 48, 48, 114, 114, 116, 214, 214, 229, 258, 258, 264, 537, 537, 544, 564, 603, 685]}, "(ζ, ζ, 0)": {"ζ = 0": [-17, -17, -17, 0, 0, 0, 58, 58, 112, 113, 113, 113, 206, 206, 215, 262, 262, 262, 534, 534, 564, 564, 635, 687], "ζ = 1/4*": [-22, -19, -15, 4, 22, 31, 59, 61, 105, 113, 114, 115, 206, 208, 218, 261, 261, 262, 536, 538, 561, 563, 634, 686], "ζ = 1/2": [-29, -21, -6, 8, 32, 45, 54, 64, 90, 113, 115, 117, 208, 215, 221, 260, 260, 261, 538, 550, 553, 559, 627, 684], "ζ = 3/4*": [-32, -22, 13, 14, 20, 29, 49, 56, 69, 114, 116, 116, 212, 217, 224, 258, 259, 262, 542, 542, 549, 560, 612, 684], "ζ = 1": [-34, -16, -16, -16, 16, 16, 47, 48, 48, 114, 114, 116, 214, 214, 229, 258, 258, 264, 537, 537, 544, 564, 603, 685]}, "(ζ, ζ, ζ)": {"ζ = 0": [-17, -17, -17, 0, 0, 0, 58, 58, 112, 113, 113, 113, 206, 206, 215, 262, 262, 262, 534, 534, 564, 564, 635, 687], "ζ = 1/8*": [-19, -19, -16, 12, 12, 18, 59, 59, 110, 113, 114, 114, 206, 206, 216, 261, 261, 262, 535, 535, 563, 563, 635, 687], "ζ = 1/4": [-22, -22, -13, 23, 23, 34, 62, 62, 107, 113, 115, 115, 207, 207, 220, 261, 261, 262, 540, 540, 561, 561, 636, 685], "ζ = 3/8*": [-23, -23, -10, 30, 30, 46, 64, 64, 102, 112, 116, 116, 208, 208, 223, 260, 260, 262, 545, 545, 557, 557, 637, 684], "ζ = 1/2": [-24, -24, -7, 33, 33, 51, 65, 65, 99, 112, 116, 116, 209, 209, 224, 259, 259, 262, 550, 550, 552, 552, 637, 683]}}, "density_of_states": {"bin_width_cm-1": 40, "percent_of_modes": [12, 12, 15, 0, 0, 12, 12, 0, 0, 0, 0, 0, 0, 14, 2, 4, 0, 4], "percent_imaginary": 11.2}, "mean_frequency_cm-1": null, "zero_point_energy_meV_per_atom": null, "vibrational_entropy_J_per_K_mol_atoms": null, "isochoric_heat_capacity_J_per_K_mol_atoms": null}, "structure": {"cell": {"a": 9.056}, "sites": [["Ga", "4a", 0, 0, 0], ["Ta", "4b", 0.5, 0.5, 0.5], ["F", "24e", 0.2894, 0, 0]], "relaxed_in": "r²SCAN", "starting_structure": "a calculated one, made by putting other elements into a structure from the Materials Project or the Crystallography Open Database and relaxing it with the learned potential PET-OMat"}, "ground_state": {"method": "r²SCAN", "program": "our DFT code", "energy_above_hull_meV_per_atom": 50, "magnetic_order": "none"}, "notes_on_the_results": {"notes": ["There are imaginary modes at 8 of the 8 wavevectors that were calculated. The lowest calculated mode is 34i cm⁻¹ at X. It has 53% of its kinetic energy on Ta and 46% on F, and moves the atoms mostly along the wavevector. F moves furthest. So the crystal would distort at 0 K, unless zero-point motion prevents it. Heat can make such a structure stable, which harmonic phonons can't show.", "The optical frequencies at Γ are without the shift of the longitudinal modes, which takes none above the highest.", "The sums over the modes don't count as values, since they need every mode to be real. With every imaginary mode, which is 11.2% of all, taken as a real one of the same size, the sums over the zone give a mean frequency of 233 cm⁻¹, a zero-point energy of 43.4 meV per atom, and at 298 K an entropy of 40.4 and a heat capacity of 21.3 J/(K·mol of atoms). The lowest gap in the spectrum runs from 117 to 206 cm⁻¹."]}, "run_times": {"this_property": ["Our DFT code, r²SCAN single point, 12 runs: from 7 s (8 atoms, 4×4×4 k-mesh) to 24 s (16 atoms, 32 k-points) on 4 vCPUs (AMD EPYC), summing to 3.5 min.", "Our DFT code, r²SCAN single point, 20 runs (32 atoms, 16 k-points): 9 to 17 s each on 16 vCPUs (AMD EPYC), summing to 4.6 min.", "Our DFT code, r²SCAN DFPT permittivity and Born charges with their ground state (8 atoms, 4×4×4 k-mesh, further k-points of its own for the field's response): 15 s on 4 vCPUs (AMD EPYC).", "phonopy, phonon spectrum and thermal properties from given force constants (8 atoms): 3 s on 4 vCPUs (AMD EPYC).", "phonopy, phonon density of states from given force constants (8 atoms): 3 s on 4 vCPUs (AMD EPYC).", "phonopy, phonon dispersion from given force constants (8 atoms): 2 s on 4 vCPUs (AMD EPYC).", "Together these used 89 vCPU-minutes."]}}